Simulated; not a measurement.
{"formula": "Sc2CoSi2", "space_group": "C2/m", "property": "magnetic ground state among collinear orders", "method": {"name": "r²SCAN", "program": "dft", "known_error": "On metals of V to Ni other than oxides and halides in our tests, it told rightly whether a magnet has a net moment or is an antiferromagnet in 82 of 96, made strong magnets' net moments 14% too large on average, and gave moments to 13 of 22 that have no magnetic order."}, "notes": ["The moments are spins alone, and a site's is that within a sphere whose radius is about 0.4 of its atom's shortest bond.", "A label such as Sc1 counts that element's sites, in the structure's order.", "Moments that are too large can reverse the polarisation's sign, as they do in iron.", "r²SCAN puts the magnetic metals Cr, Fe and Co too low in energy beside many of their compounds, so one that has been made can seem unstable, most of all where that element is among its competing phases.", "In our tests r²SCAN made most magnetic metals' net moments too large, a few by over half. A weak moment can be several times too large, and even a large one may not be real."], "caution": "Some of these results are doubtful; see the notes after them.", "structure": {"cell": {"a": 9.813, "b": 3.959, "c": 9.433, "beta": 118.87}, "sites": [["Sc", "4i", 0.0011, 0, 0.3285], ["Sc", "4i", 0.1853, 0, 0.1038], ["Co", "4i", 0.2733, 0, 0.6259], ["Si", "4i", 0.3541, 0, 0.4321], ["Si", "4i", 0.4908, 0, 0.1255]], "relaxed_in": "r²SCAN", "starting_structure": "a calculated one from the Materials Project"}, "values": {"magnetic_order": "ferrimagnetic", "kind_of_order_is_decided_in_this_method": false, "net_moment_μB_per_formula_unit": 0.11, "magnetisation_T": 0.015, "site_moments_μB": {"Sc1": -0.05, "Sc2": -0.2, "Co": 0.65}, "spin_polarisation_at_fermi_level_percent": -28, "list_of_orders": [{"order": "parallel spins on Co", "energy_meV_per_magnetic_atom": 0}, {"order": "spins opposed in none of the Co–Co pairs at 2.95 Å, all at 4.70 Å and none at 6.27 Å (0.1 μB on Sc)", "energy_meV_per_magnetic_atom": 3.2}, {"order": "spins opposed in none of the Co–Co pairs at 2.95 Å, half at 4.70 Å and half at 6.27 Å (0.1 μB on Sc)", "energy_meV_per_magnetic_atom": 7.7}, {"order": "spins opposed in all of the Co–Co pairs at 2.95 Å, all of the Co–Sc2 pairs at 3.10 Å, all of the Co–Co pairs at 4.70 Å and none at 6.27 Å (0.3 μB on Co)", "energy_meV_per_magnetic_atom": 26}]}, "ground_state": {"method": "r²SCAN", "program": "dft", "energy_above_hull_meV_per_atom": 3}, "notes_on_the_results": {"notes": ["By their coarse meshes of k-points, the list's energies can be several meV off.", "The polarisation is averaged over about 0.1 eV, and is negative since it favours the minority spin.", "The magnetic order is undecided, since the lowest states are too close to rank with confidence. The values are for one of them. The sites' moments are largely cancelled by an opposed spin that is spread over the other atoms and between them.", "This is the lowest state found from 14 collinear starts. The list's distances and energies, per Co, are from rougher runs with fewer k-points, on the structure relaxed from parallel spins. With the two compared states relaxed and with the full k-points, the best other state whose large spins aren't parallel lies 1.0 meV per Co higher. The list leaves out further states, from +14.1 up."]}}